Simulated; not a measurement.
{"formula": "Rb3Ta(O2)4", "space_group": "I-42m", "property": "Raman spectrum", "method": {"name": "harmonic modes at Γ, from force constants, Born charges and Raman tensors by perturbation theory in r²SCAN, with Placzek's formula for a powder's areas at 532 nm and 300 K, off resonance", "program": "The DFT code, with our own scripts for the modes, their symmetries and their areas", "known_error": "In our tests on 40 insulators, half of 110 measured Raman lines were met within 1.4%, and nine in ten within 7%; the line of largest area was the one that is measured strongest in 8 of 10 crystals (whose spectra we took from memory), and no efficiency was set against a measured one."}, "notes": ["Strongest means of largest area. Widths aren't calculated, and a narrow line may stand taller.", "Only a few kinds of bond are examined in naming a mode's motion, so it may also stretch others.", "Polar modes are given at their transverse frequencies, with only the Raman area that is scattered within about 15 cm⁻¹ of those. Their longitudinal and oblique waves scatter at other frequencies, and are left out of the lines, the total and the shares.", "Stability away from Γ wasn't calculated.", "The values leave out spin–orbit coupling.", "The remaining notes are on the crystal's structure and ground state.", "In a wide-gap oxide of Ti, V, Nb, Ta, Mo or W, the gap in r²SCAN is typically 0 to 15% below the measured edge of absorption, by our tests."], "structure": {"cell": {"a": 7.096, "c": 7.977}, "sites": [["Rb", "2a", 0, 0, 0], ["Rb", "4d", 0, 0.5, 0.25], ["Ta", "2b", 0, 0, 0.5], ["O", "8i", 0.135, 0.135, 0.3153], ["O", "8i", 0.2045, 0.2045, 0.4809]], "relaxed_in": "r²SCAN", "starting_structure": "a calculated one from the Materials Project"}, "values": {"lines_allowed_by_symmetry": 22, "strongest_line_cm-1": 901, "strongest_line_percent_of_area": 28, "strongest_line_efficiency_1e-9_per_cm_per_sr": 70, "total_efficiency_1e-9_per_cm_per_sr": 240, "lines": [{"frequency_cm-1": 41, "symmetry": "B2", "area_percent_of_strongest": null, "kinetic_energy_and_motion": "Rb 76%"}, {"frequency_cm-1": 64, "symmetry": "B1", "area_percent_of_strongest": 21, "kinetic_energy_and_motion": "Rb 100%"}, {"frequency_cm-1": 66, "symmetry": "E", "area_percent_of_strongest": 14, "kinetic_energy_and_motion": "Rb 65%, O 33%"}, {"frequency_cm-1": 86, "symmetry": "E", "area_percent_of_strongest": "<1", "kinetic_energy_and_motion": "Rb 88%"}, {"frequency_cm-1": 100, "symmetry": "B2", "area_percent_of_strongest": "<1", "kinetic_energy_and_motion": "Rb 79%"}, {"frequency_cm-1": 111, "symmetry": "E", "area_percent_of_strongest": 2, "kinetic_energy_and_motion": "Rb 69%, Ta 16%"}, {"frequency_cm-1": 141, "symmetry": "E", "area_percent_of_strongest": 1, "kinetic_energy_and_motion": "O 71%, Rb 28%; shifts O₂ groups"}, {"frequency_cm-1": 202, "symmetry": "E", "area_percent_of_strongest": 1, "kinetic_energy_and_motion": "O 82%, Ta 17%"}, {"frequency_cm-1": 206, "symmetry": "A1", "area_percent_of_strongest": 6, "kinetic_energy_and_motion": "O 100%; shifts O₂ groups"}, {"frequency_cm-1": 245, "symmetry": "B2", "area_percent_of_strongest": 1, "kinetic_energy_and_motion": "O 76%, Ta 24%"}, {"frequency_cm-1": 269, "symmetry": "B1", "area_percent_of_strongest": 36, "kinetic_energy_and_motion": "O 100%; shifts O₂ groups"}, {"frequency_cm-1": 292, "symmetry": "E", "area_percent_of_strongest": 25, "kinetic_energy_and_motion": "O 93%"}, {"frequency_cm-1": 306, "symmetry": "B1", "area_percent_of_strongest": "<1", "kinetic_energy_and_motion": "O 100%; turns O₂ groups"}, {"frequency_cm-1": 413, "symmetry": "E", "area_percent_of_strongest": "<1", "kinetic_energy_and_motion": "O 91%; stretches Ta–O"}, {"frequency_cm-1": 462, "symmetry": "B2", "area_percent_of_strongest": 11, "kinetic_energy_and_motion": "O 99%; shifts O₂ groups"}, {"frequency_cm-1": 520, "symmetry": "E", "area_percent_of_strongest": 18, "kinetic_energy_and_motion": "O 89%; stretches Ta–O"}, {"frequency_cm-1": 524, "symmetry": "A1", "area_percent_of_strongest": 31, "kinetic_energy_and_motion": "O 100%; stretches Ta–O"}, {"frequency_cm-1": 547, "symmetry": "B2", "area_percent_of_strongest": 3, "kinetic_energy_and_motion": "O 83%, Ta 17%; stretches Ta–O"}, {"frequency_cm-1": 570, "symmetry": "A1", "area_percent_of_strongest": 34, "kinetic_energy_and_motion": "O 100%; shifts O₂ groups"}, {"frequency_cm-1": 876, "symmetry": "E", "area_percent_of_strongest": 33, "kinetic_energy_and_motion": "O 100%; stretches O–O"}, {"frequency_cm-1": 881, "symmetry": "B2", "area_percent_of_strongest": 11, "kinetic_energy_and_motion": "O 100%; stretches O–O"}, {"frequency_cm-1": 901, "symmetry": "A1", "area_percent_of_strongest": 100, "kinetic_energy_and_motion": "O 100%; stretches O–O"}], "optical_modes_by_where_symmetry_allows_them": {"Raman": "4A1 + 3B1", "Raman and infrared": "6B2 + 9E", "neither Raman nor infrared": "2A2"}, "mean_electronic_permittivity": 2.61}, "measured": ["The measured highest Raman-active phonon that isn't an LO mode is 831 cm⁻¹, at room temperature, by Raman scattering, on a powder (Haxhillazi, thesis, 2003).", "A measured frequency includes anharmonicity, which a harmonic one leaves out, and a mode that the measurement doesn't see can lie higher."], "ground_state": {"method": "r²SCAN", "program": "dft", "energy_above_hull_meV_per_atom": 96, "magnetic_order": "none"}, "notes_on_the_results": {"notes": ["Its lines under 50 cm⁻¹ aren't counted among the strongest, in the shares or in the efficiencies. They lie close to the laser's own line, and their areas go nearly as the inverse square of an unsure frequency. As calculated, and in percent of the strongest line above 50 cm⁻¹, the area is 1 at 41 cm⁻¹.", "In the vibration at 901 cm⁻¹, with the largest move of an atom taken as 0.1 Å, the first-order changes of length include +0.19 Å for O–O (1.49 Å long), +0.05 Å for Ta–O (2.00 to 2.06 Å long) and −0.10 to +0.04 Å for Rb–O (2.81 to 3.33 Å long, and changing most at 2.86).", "For the three strongest lines above 50 cm⁻¹, the sites with at least 15% of the kinetic energy are: O1 (53%) and O2 (47%) in the A1 line at 901 cm⁻¹; O2 (80%) and O1 (20%) in the B1 line at 269 cm⁻¹; O1 (91%) in the A1 line at 570 cm⁻¹. An element's sites are numbered in the structure's order."]}, "run_times": {"this_property": ["r²SCAN DFPT Γ-point phonons, permittivity and Born charges with their ground state (12 atoms, 75 k-points, further k-points of its own for the field's response): 15 s on 16 vCPUs (AMD EPYC).", "r²SCAN DFPT Raman tensors and χ⁽²⁾ with their ground state (12 atoms, 3×3×3 k-mesh, further k-points of its own for the field's response): 5 s on one H100 GPU.", "Together these used 4.0 vCPU-minutes and 5 s of an H100."]}}